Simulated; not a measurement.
{"formula": "BaMg2", "space_group": "P6_3/mmc", "property": "orbital make-up of the electronic states", "method": {"name": "r²SCAN, with Löwdin's projections of the states", "program": "our DFT code", "known_error": "In our tests on 61 crystals, our DFT code and VASP agreed within 0.05 eV on a centre and 1 point on a share nine times in ten, but another choice of orbitals often changes a share by 10 to 60% of itself, and typically moves a centre by 0.1 eV, or by 0.3 for an early metal's d and 0.7 for a metal's p."}, "notes": ["Our DFT code projects the states on free atoms' orbitals, made orthogonal by Löwdin's method, and our own script averages over energy, so counts and shares are approximate.", "A shell's centre is the mean energy of the middle 80% of its filled states, over all its element's atoms, and its marks are the means around their 10% and 90% points. Its count includes its share of the bonds, so a formally empty shell has one too.", "Energies are from the Fermi level, and states are counted down to −17 eV. A shell may have gaps between its marks, so its centre is a mean and needn't be a level. Weight in a distant band can pull a mark far out, and the centre too.", "Densities of states are of both spins, and are converged to about 5%, except beside narrow peaks and in dips. Those at the Fermi level are averaged over about 0.1 eV, so beside a steep edge they take in its tail.", "The empty d shell of Ba is projected on for the shares, and not for the counts.", "The d shell of Ba is wide enough to take in part of the neighbours' states, so its weight at the Fermi level can be too high.", "These states are calculated without spin–orbit coupling, which would split Ba 5p."], "caution": "Some of these results are doubtful; see the notes after them.", "values": {"filled_shells": {"Ba 5p": {"electrons_per_atom": 6.0, "centre_eV": -14.23, "lower_mark_eV": -14.5, "upper_mark_eV": -14.0}}, "states_at_the_fermi_level_per_eV_per_atom": 0.82, "mean_states_per_eV_per_atom_in_ranges_from_the_fermi_level": {"−1.5 to 0 eV": 0.58, "−0.3 to 0 eV": 0.93, "0 to 0.3 eV": 0.65, "0 to 1.5 eV": 0.81}, "shares_at_the_fermi_level_percent": {"Ba 5d": 54, "the rest": 46}, "states_at_the_fermi_level_per_eV_per_atom_of_its_element": {"Ba 5d": 1.32}}, "structure": {"cell": {"a": 6.677, "c": 10.549}, "sites": [["Ba", "4f", "1/3", "2/3", 0.0556], ["Mg", "2a", 0, 0, 0], ["Mg", "6h", 0.8403, 0.6806, 0.25]], "relaxed_in": "r²SCAN", "starting_structure": "a measured one from the Crystallography Open Database"}, "ground_state": {"method": "r²SCAN", "program": "our DFT code", "energy_above_hull_meV_per_atom": 0, "magnetic_order": "none"}, "notes_on_the_results": {"notes": ["Within 1.5 eV of the Fermi level the density of states, per eV and atom and averaged over about 0.1 eV, is highest (1.11) at +1.10 eV. Within 1.5 eV of the Fermi level it is lowest (0.27) at −1.15 eV.", "The rest of the states lies in shells that aren't named, such as most elements' outer s, or in no orbital, as between the atoms. At the Fermi level it is so large that the named shells are a poor description. Most metals' empty p shells aren't projected on, so their neighbours' counts and shares take in part of that weight.", "The remaining notes are on the crystal's structure and ground state.", "Learned potentials relaxed some other structures of this formula and put them higher, and DFT didn't calculate them, so one may still be lower."]}, "run_times": {"this_property": ["Our DFT code, r²SCAN single point with density of states, 2 runs (12 atoms, 144 k-points, 1,008-point k-mesh for the density of states): 13 to 15 s each on 16 vCPUs (AMD EPYC).", "Of these, the runs added for the analysis of the shells used 3.5 vCPU-minutes.", "Of these, the runs added for the analysis of the Fermi level used 4.0 vCPU-minutes."]}}